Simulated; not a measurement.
{"formula": "TiMn2", "space_group": "Cmcm", "property": "relaxed structure and ground state", "method": {"name": "r²SCANh", "program": "dft", "in_general": "The crystal is relaxed with density functional theory in a plane-wave PAW code, using r²SCANh, a hybrid of r²SCAN with a tenth of exact exchange, with spin. DFT starts from a learned potential's guess (PET-MAD or PET-OMat) where that lies near the starting structure, and from the starting structure too where the guess goes far. A few collinear magnetic orders are tried wherever a moment survives, and the relaxation keeps the starting symmetry unless such an order lowers it. All this is at 0 K, for perfectly ordered crystals, without zero-point energy, spin–orbit coupling, a Hubbard U or long-range dispersion forces. Here r²SCAN relaxes each crystal first and searches its magnetic orders. r²SCANh then relaxes it again on a coarser k-mesh, and its energy is corrected to the usual mesh by the change that r²SCAN shows between the two. That leaves an error of about 2 meV per atom in an insulator, and up to 20 in a metal. Where both functionals give a crystal no moments and a gap of over 0.15 eV, and r²SCAN shows that the coarser mesh displaces its structure, that is corrected in the same way.", "caveats": ["In a magnetic alloy or element, r²SCANh has several states of the d orbitals, and one of lower symmetry may lie below this one. In our tests in HSE06 one did in four of eight such metals, by 0.04 to 0.21 eV per atom."]}, "notes": ["In a magnetic alloy or element, r²SCANh has several states of the d orbitals, and one of lower symmetry may lie below this one. In our tests in HSE06 one did in four of eight such metals, by 0.04 to 0.21 eV per atom.", "r²SCANh began from r²SCAN's result, and ran on a coarser k-mesh. Its energy is corrected to the usual mesh by the change that r²SCAN shows between the two, which in a metal leaves it uncertain by 5 to 20 meV per atom."], "structure": {"cell": {"a": 5.224, "b": 8.762, "c": 8.157}, "sites": [["Ti", "8f", 0, 0.3476, 0.072], ["Mn", "4a", 0, 0, 0], ["Mn", "4c", 0, 0.8273, 0.25], ["Mn", "8g", 0.2467, 0.5904, 0.25]], "relaxed_in": "r²SCANh", "starting_structure": "a measured one from the Crystallography Open Database", "before_relaxation": {"space_group": "P6_3/mmc", "cell": {"a": 4.833, "c": 7.938}, "sites": [["Ti", "4f", "1/3", "2/3", 0.064], ["Mn", "2a", 0, 0, 0], ["Mn", "6h", 0.8279, 0.6558, 0.25]]}}, "values": {"volume_Å3_per_atom": 15.56, "density_g_per_cm3": 5.61, "formation_energy_eV_per_atom": 0.012, "band_gap_eV": 0.0, "magnetic_order": "antiferromagnetic", "net_spin_moment_μB_per_formula_unit": 0.0, "largest_atomic_spin_moment_μB": 3.67}, "measured": ["Measured at an unlisted temperature, in space group P6_3/mmc: a = 4.833 Å and c = 7.938 Å (Portugaliae physica 17, 173, 1986; COD 1523418). The relaxed volume is 16.3% larger. The relaxed crystal is less symmetric than the measured one: its cell's shape differs by strains of up to 2.8%, and its atoms are displaced by up to 0.14 Å."], "notes_on_the_results": {"notes": ["Relaxed TiMn₂: space group Cmcm, 12 atoms in the primitive cell, 15.56 Å³ per atom, 5.61 g/cm³", "The crystal began in space group P6_3/mmc with 12 atoms in the primitive cell, and lost some of that symmetry.", "Neighbours: Ti has 12 Mn at 2.88 to 3.10 Å and 4 Ti (1 at 2.90, 1 at 2.92 and 2 at 3.34 Å). Mn1 has 6 Mn (2 at 2.54 and 4 at 2.56 Å) and 6 Ti (4 at 2.99 and 2 at 3.10 Å) [icosahedron]. Mn2 has 6 Mn (2 at 2.44, 2 at 2.54 and 2 at 2.66 Å) and 6 Ti (4 at 2.99 and 2 at 3.04 Å) [icosahedron]. Mn3 has 6 Mn at 2.44 to 2.66 Å and 6 Ti (2 at 2.88, 2 at 2.98 and 2 at 2.99 Å) [icosahedron].", "Formation energy: 0.012 eV per atom, from ω-Ti (space group P6/mmm, ferrimagnetic in the lowest state that our search found in r²SCANh, unlike the real metal; r²SCANh puts this form 41 meV per atom lower than hcp Ti) and antiferromagnetic δ-Mn (space group Im-3m, not its usual form).", "Magnetism: antiferromagnetic, with no net moment. Spins are opposed in all of the Mn2–Mn3 pairs at 2.44 Å and in all of the Mn1–Mn2 pairs at 2.54 Å. The moments within atomic spheres, whose radii are about 0.4 of each atom's shortest bond and so grow with it, are Ti ±0.76, Mn1 ±3.67, Mn2 ±3.62, Mn3 ±3.54 μB. This order is the lowest that a search in r²SCAN found from 40 collinear starts.", "r²SCAN had relaxed the crystal to 14.18 Å³ per atom.", "Band gap (r²SCANh): none, so it is a metal."]}, "run_times": {"this_calculation": ["The learned potential PET-OMat, first guess at the structure, which DFT may not use (12 atoms): 8 s on 4 vCPUs (Intel Xeon).", "r²SCAN single point, 7 runs (12 atoms, spin-polarised): from 26 s to 3.0 min (both of those: 75 k-points) on 4 vCPUs, summing to 7.7 min.", "r²SCAN single point, 4 runs (spin-polarised, light settings): from 57 s (12 atoms, 320 k-points) to 25 min (24 atoms, 160 k-points) on 16 vCPUs, summing to 41 min.", "r²SCAN relaxation, 9 runs (spin-polarised): from 12 s (12 atoms, 320 k-points, 6 steps) to 35 s (24 atoms, 128 k-points, 8 steps) on 16 vCPUs, summing to 3.4 min.", "r²SCAN single point, 12 runs (12 atoms): from 8 s (75 k-points, spin-polarised) to 76 s (245 k-points, spin-polarised, light settings) on 4 vCPUs, summing to 7.4 min.", "r²SCAN single point, 29 runs (spin-polarised): from 8 s (12 atoms, 320 k-points, light settings) to 1.8 min (24 atoms, 250 k-points) on 16 vCPUs, summing to 15 min.", "r²SCANh single point, 2 runs (24 atoms, 54 k-points, spin-polarised): 11 to 17 min each on 32 vCPUs (Intel Xeon).", "r²SCANh single point, 2 runs (12 atoms, 108 k-points, spin-polarised): 2.0 to 2.3 min each on 16 vCPUs.", "r²SCANh relaxation (24 atoms, 54 k-points, spin-polarised, 6 steps): 40 min on 32 vCPUs (AMD EPYC).", "r²SCANh relaxation, 2 runs (12 atoms, spin-polarised): 3.2 min (75 k-points, 3 steps) and 7.7 min (108 k-points, 7 steps) on 16 vCPUs (AMD EPYC).", "Together these used 57 vCPU-hours."]}}